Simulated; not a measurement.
{"formula": "La3Ag4In7", "space_group": "C2/m", "property": "electric field gradients and quadrupole couplings", "method": {"name": "r²SCAN", "program": "dft", "known_error": "In our tests on 74 crystals, 83 quadrupole couplings of various elements lay typically 10% from the measured ones, and within 25% four times in five, though small ones can be far off."}, "notes": ["The gradients are for atoms at rest. Vzz is the tensor's principal value of largest size. A coupling is the size of eQVzz/h, for the isotope's tabulated quadrupole moment Q (Stone, IAEA, INDC(NDS)-0833, 2021). A site's number counts its element's sites in the structure's order.", "Spin–orbit coupling is left out, which can move the gradients at and beside In. In our tests it moved some heavy elements' by next to nothing, and Bi's in Bi₂Se₃ by over half."], "caution": "Some of these results are doubtful; see the notes after them.", "values": {"sites": {"La1": {"Vzz_1e21_V_per_m2": -4.76, "asymmetry": 0.19, "isotope": "139La", "quadrupole_coupling_size_MHz": 23.7, "highest_NQR_line_MHz": 5.07}, "La2": {"Vzz_1e21_V_per_m2": -4.77, "asymmetry": 0.75, "isotope": "139La", "quadrupole_coupling_size_MHz": 23.8, "highest_NQR_line_MHz": 4.79}, "Ag1": {"Vzz_1e21_V_per_m2": 3.51, "asymmetry": 0.63}, "Ag2": {"Vzz_1e21_V_per_m2": 1.38, "asymmetry": 0.2}, "In1": {"Vzz_1e21_V_per_m2": -9.59, "asymmetry": 0.56, "Vzz_axis": "at 39° to its shortest bond (to Ag)", "isotope": "115In", "quadrupole_coupling_size_MHz": 179, "highest_NQR_line_MHz": 29.1}, "In2": {"Vzz_1e21_V_per_m2": -12.5, "asymmetry": 0.9, "Vzz_axis": "at 59° to its shortest bond (to Ag)", "isotope": "115In", "quadrupole_coupling_size_MHz": 234, "highest_NQR_line_MHz": 36.3}, "In3": {"Vzz_1e21_V_per_m2": 2.5, "asymmetry": 0.99, "isotope": "115In", "quadrupole_coupling_size_MHz": 46.6, "highest_NQR_line_MHz": 7.12}, "In4": {"Vzz_1e21_V_per_m2": 7.59, "asymmetry": 0.35, "Vzz_axis": "along b", "isotope": "115In", "quadrupole_coupling_size_MHz": 142, "highest_NQR_line_MHz": 23.4}}}, "structure": {"cell": {"a": 17.468, "b": 4.688, "c": 10.565, "beta": 126.81}, "sites": [["La", "2a", 0, 0, 0], ["La", "4i", 0.3115, 0, 0.3083], ["Ag", "4i", 0.1355, 0, 0.8588], ["Ag", "4i", 0.3439, 0, 0.7194], ["In", "2c", 0, 0, 0.5], ["In", "4i", 0.1551, 0, 0.4257], ["In", "4i", 0.3302, 0, 0.9645], ["In", "4i", 0.4996, 0, 0.7111]], "relaxed_in": "r²SCAN", "starting_structure": "a calculated one from the Alexandria database"}, "ground_state": {"method": "r²SCAN", "program": "dft", "energy_above_hull_meV_per_atom": 0, "magnetic_order": "none"}, "notes_on_the_results": {"notes": ["By Löwdin's projections, In1's p orbital along the axis of Vzz holds 0.83 electrons, and the two across it 0.64 each on average; In2's p orbital along the axis of Vzz holds 0.91 electrons, and the two across it 0.69 each on average; In4's p orbital along the axis of Vzz holds 0.70 electrons, and the two across it 0.79 each on average. These counts move charge from anions to cations, so they compare only between sites with like neighbours, and to about 0.03 electron. In our tests such counts followed large changes of a gradient, but not always those of about 10%.", "At La1, La2, Ag1 and Ag2, a coarser mesh of k-points may change the gradient by up to a quarter, or by 0.04 × 10²¹ V/m² where it is small.", "Where the asymmetry is near 1, Vzz's sign and axis say little."]}, "run_times": {"this_property": ["r²SCAN single point with electric field gradients, 2 runs (14 atoms): 24 s (288 k-points) and 35 s (576 k-points) on 16 vCPUs (AMD EPYC).", "r²SCAN single point (14 atoms, 288 k-points): 33 s on 16 vCPUs (AMD EPYC).", "Together these used 25 vCPU-minutes."]}}